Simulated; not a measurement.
{"formula": "CsBiZn2Cl8", "space_group": "R-3", "property": "refractive index and optical absorption", "method": {"name": "r²SCAN with spin–orbit coupling, by independent particles, with the shift that would give HSE06's gap without the coupling, and without excitons, local fields or phonons", "program": "dft", "known_error": "In our tests it missed 15 measured gaps of compounds of Tl, Pb or Bi by 0.4 eV on average, mostly too low, and eight refractive indices were 4% too high."}, "notes": ["Each transition is smeared by 0.1 eV, which limits how well an onset is placed.", "The remaining notes are on the crystal's structure and ground state.", "Without spin–orbit coupling, the gap in r²SCAN+rVV10 of a compound of Pb, Bi or Po can be far wider than the real one, as it is in PbTe and Bi₂Te₃.", "With spin–orbit coupling a gap in r²SCAN+rVV10 is usually too narrow, so it needn't be nearer the real one than the gap without."], "caution": "The crystal's structure or ground state is in some doubt; see the notes after the results.", "values": {"refractive_index_at_long_wavelengths": 1.9, "electronic_permittivity": 3.62, "refractive_index_at_589_nm": 1.97, "refractive_index_at_589_nm_by_polarisation": {"across c": 1.96, "along c": 1.98}, "birefringence_at_long_wavelengths": 0.013, "birefringence_at_589_nm": 0.016, "abbe_number": 17, "onset_of_direct_absorption_at_1_per_μm_eV": 3.52, "onset_above_band_gap_eV": 0.03, "onset_of_direct_absorption_at_10_per_μm_eV": 3.86, "direct_absorption_at_589_nm_per_μm": 0, "efficiency_of_an_ideal_solar_cell_0.5_μm_thick_by_direct_absorption_percent": 1.2}, "structure": {"cell": {"a": 6.408, "c": 27.755}, "sites": [["Cs", "3a", 0, 0, 0], ["Bi", "3b", 0, 0, 0.5], ["Zn", "6c", 0, 0, 0.2532], ["Cl", "6c", 0, 0, 0.3318], ["Cl", "18f", 0.0093, 0.3232, 0.8897]], "relaxed_in": "r²SCAN+rVV10", "starting_structure": "a calculated one from the Alexandria database"}, "ground_state": {"method": "r²SCAN+rVV10", "program": "dft", "energy_above_hull_meV_per_atom": 21, "magnetic_order": "none"}, "notes_on_the_results": {"notes": ["Every transition is moved up by 0.75 eV, which without the coupling would make the least direct gap 4.58 eV, as in HSE06. The coupling narrows r²SCAN's least direct gap by 1.09 eV, to 2.74 eV, which the shift makes 3.49 eV. It narrows r²SCAN's band gap by 1.06 eV, and the same change turns the 4.54 eV in HSE06 into 3.49 eV.", "The polarisations' onsets lie close together: their spread, from where one reaches 1 per μm to where all do, is 0.01 eV.", "Up to 10 eV, the mean ε₂, smoothed by 0.1 eV, has peaks of 2.7 at 4.1 eV, 3.9 at 6.0 eV and 2.6 at 7.0 eV.", "Without the coupling, by the same functional and shift, absorption would reach 1 per μm at 4.68 eV, which is 0.14 eV above its band gap of 4.54 eV; the index at 589 nm would be 1.92; the Abbe number would be 25.1; a film's efficiency would be 0.0%.", "The remaining notes are on the crystal's structure and ground state.", "The crystal's relaxation moved far from the starting structure."]}, "run_times": {"this_property": ["r²SCAN single point, 2 runs (12 atoms): 8 s (32 k-points) and 18 s (196 k-points) on 4 vCPUs (Intel Xeon).", "r²SCAN single point with band energies, 3 runs (12 atoms, 32 k-points): from 16 s (bands at 15 k-points) to 22 s (bands at 51 k-points) on 4 vCPUs (Intel Xeon), summing to 55 s.", "HSE06 single point with band energies (12 atoms, 25 k-points, bands at 5 k-points): 21 s on 16 vCPUs (Intel Xeon).", "r²SCAN+SOC single point with band energies (12 atoms, 32 k-points, with a search for the band edges over many further k-points): 10 s on 16 vCPUs (Intel Xeon).", "r²SCAN+SOC single point with independent-particle optics (12 atoms, 49 k-points, 1,323-point k-mesh for the optics, 222 bands): 8.1 min on 16 vCPUs (Intel Xeon).", "r²SCAN single point with independent-particle optics (12 atoms, 49 k-points, 1,323-point k-mesh for the optics, 111 bands): 72 s on 16 vCPUs (Intel Xeon).", "r²SCAN single point with independent-particle optics (12 atoms, 49 k-points, 111 bands, k·p interpolation between the k-points): 51 s on 4 vCPUs (Intel Xeon).", "Together these used 2.8 vCPU-hours."]}}